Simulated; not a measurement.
{"material": "amorphous SiO₂/largely crystalline HfO₂ with an oxide layer of 75% U and 25% Be", "family": "dipole layers between amorphous silica and largely crystalline hafnia", "design": {"dopant": "Be", "codopant": "U", "share": 75}, "added_cations_1e14_per_cm2": {"Be": 1.81, "U": 5.44}, "method": "Learned potentials made this structure. NEP89 quenched the two films, and PET-MAD relaxed them, and then, with every mass set to 25 u, melted the middle of the stack at 5000 K, held it at 3200 K for 4.5 ps, cooled it to 1400 K in 9 ps and then to 100 K, and relaxed it. r²SCAN at 500 eV (PAW, Γ point, dipole correction) then relaxed it for up to 12 steps, towards 0.12 eV/Å. Atoms tagged 0 stayed where the potentials put them, and those tagged 2 moved as one body. The undoped stacks' and crystalline oxides' values were calculated beforehand in the DFT code, with the same PAW files. A threshold shift is the vacuum step of a blank, which is the same stack with a layer of HfO₂, less this stack's.", "check_against_measurements": "This method missed its check: for six elements, differences between mean shifts were 0.32 V off, where 0.25 was allowed and predicting no change gives 0.44. That supports a large change's direction, and not its size. The other quantities are unchecked. No measured shift was compared for Be. No measured shift was compared for U.", "limits": "There is no silicon channel, gate metal or fixed charge, and the layer was put at the interface by hand. The potentials have no explicit long-range electrostatics. PET-MAD's energies favour large dipoles more than r²SCAN's do, so it probably exaggerates differences between layers. The slab's free faces can set its gap. The melt's height is fixed by an assumed volume for each oxide, which the added thickness mostly repeats.", "note": "This is one small glass. Its step scatters from glass to glass by 0.6 to 1.2 V, depending on the layer, so only the mean of many is a prediction. A state's shares are as the DFT code divides it among the atoms, and another division would give other shares.", "zero_of_the_shifts": "The blank only adds HfO₂ to HfO₂, which should shift nothing, yet its vacuum step lies 0.26 ± 0.05 V from that of the stack with no layer, for an unknown cause. So the zero of these shifts is unsure by about that much, and those from the blank were mostly more negative than the measured ones. This layer's mean shift is negative from the blank and positive from the stack with no layer, so the calculation doesn't show which way it moves a threshold.", "threshold_shift_of_all_cells_V": {"mean": -0.044, "standard_error": 0.062, "cells": 123, "mean_from_the_stack_with_no_layer": 0.228}, "r2SCAN": {"vacuum_step_hafnia_less_silica_eV": -1.641, "slab_gap_eV": 1.106, "highest_filled_state_shares": {"Si": 0.0, "O": 0.94, "Hf": 0.05, "U": 0.0, "Be": 0.0}, "lowest_empty_state_shares": {"Si": 0.0, "O": 0.1, "Hf": 0.0, "U": 0.9, "Be": 0.0}, "threshold_shift_V": -0.276, "largest_force_left_eV_per_angstrom": 0.397, "dopants": {"Be": {"effective_coordination_number": 2.94, "oxygen_bond_angstrom": 1.536, "share_of_its_oxygens_on_Si": 0.5, "share_of_its_oxygens_on_Hf": 0.5}, "U": {"effective_coordination_number": 3.93, "oxygen_bond_angstrom": 1.984, "share_of_its_oxygens_on_Si": 0.33, "share_of_its_oxygens_on_Hf": 0.38}}, "Si_O_Si_bridges": 42, "oxygens_on_one_Si": 13, "O_O_bonds": 0}, "structure_from_the_learned_potentials": {"cell_angstrom": [10.5, 10.5, 30.0], "elements": "Si Si O O Si O Si O O O O O Si O O O Si O O O O Si O O Si O O O O O Si O O O O O O Si O O Si O O O Si O O O O O O Si O Si O O O Si O Si Si O Si Si Si Si Si O Si O Si O O O O Hf O Hf O O Hf O O Hf Hf Hf O Hf Hf O Hf O O O O O O O O Hf Hf O O O Hf Hf O Hf O O O O O Hf O O Hf Hf O O O Hf O O O O O Hf O O O Hf Hf O O O O Hf Hf Hf O O O O O O O O O O U Be U O U U O O O O O Be O U O O O O O O U O", "tags": "1110110010101001010011110011100110001110111001110010000001111010000001102221222211111211211112222121222122122211211222111121112111222122112121211111111111111111111111111111", "positions_angstrom": [[9.594, 9.771, 10.193], [9.55, 3.292, 11.617], [9.585, 8.192, 9.745], [8.092, 8.083, 7.819], [0.03, 2.1, 8.968], [8.091, 10.121, 10.8], [3.524, 4.917, 7.844], [3.116, 3.634, 6.9], [1.944, 9.275, 10.344], [4.098, 6.416, 5.352], [0.805, 3.379, 17.004], [0.769, 2.7, 5.923], [1.348, 9.043, 11.88], [2.774, 8.664, 6.322], [2.64, 6.227, 7.485], [5.172, 1.94, 9.32], [5.498, 5.743, 5.984], [0.001, 2.825, 10.4], [1.29, 6.825, 5.396], [4.812, 10.078, 5.916], [4.344, 8.391, 10.266], [4.449, 4.595, 10.668], [7.487, 6.824, 11.051], [3.766, 0.484, 10.881], [6.309, 0.128, 6.11], [5.06, 5.32, 7.491], [2.839, 8.15, 12.411], [3.937, 5.904, 11.478], [3.469, 4.527, 9.386], [6.863, 2.955, 7.554], [2.055, 2.389, 6.879], [4.265, 3.158, 11.441], [10.072, 0.499, 9.13], [10.346, 6.828, 7.738], [1.585, 2.335, 8.437], [8.13, 5.674, 8.832], [8.24, 4.195, 18.893], [7.727, 4.644, 17.385], [6.942, 3.379, 16.768], [6.619, 6.899, 5.928], [8.187, 9.129, 14.628], [7.717, 1.864, 9.708], [6.136, 1.241, 11.705], [3.594, 10.123, 8.351], [2.75, 7.057, 6.091], [8.484, 4.395, 11.13], [6.014, 4.741, 10.269], [9.906, 6.223, 14.206], [6.418, 1.572, 5.351], [9.166, 7.465, 5.496], [6.87, 6.007, 17.5], [3.431, 10.082, 6.745], [10.021, 4.987, 5.986], [7.791, 7.989, 6.211], [2.642, 0.963, 6.381], [6.151, 4.342, 5.377], [6.517, 0.387, 7.695], [4.125, 7.517, 11.637], [8.455, 0.188, 14.209], [3.433, 9.707, 9.906], [4.802, 1.723, 10.888], [9.66, 3.036, 7.906], [7.496, 5.405, 10.352], [9.029, 7.041, 8.658], [10.364, 6.546, 6.126], [6.956, 3.012, 5.92], [6.589, 1.735, 8.581], [8.534, 3.008, 5.524], [9.867, 3.431, 6.332], [1.326, 9.678, 13.511], [7.662, 1.141, 11.172], [7.341, 9.453, 5.658], [6.03, 7.383, 24.643], [8.422, 9.132, 22.636], [3.222, 0.382, 24.59], [8.333, 5.75, 20.442], [5.701, 2.132, 22.832], [9.839, 0.378, 23.121], [6.029, 0.383, 24.643], [3.172, 9.133, 22.633], [0.607, 7.577, 19.232], [6.444, 2.618, 20.128], [7.265, 0.243, 20.227], [0.331, 0.389, 18.88], [5.44, 0.927, 19.43], [7.173, 9.132, 24.22], [7.326, 7.644, 19.875], [8.324, 2.058, 20.534], [4.588, 7.382, 23.116], [5.762, 1.538, 14.889], [5.664, 6.945, 18.85], [9.74, 0.396, 20.94], [4.35, 0.228, 20.988], [5.701, 5.632, 22.831], [3.172, 2.133, 22.634], [0.78, 0.379, 24.646], [3.172, 5.635, 22.634], [4.727, 9.228, 18.875], [8.47, 3.883, 24.595], [4.858, 9.667, 16.774], [1.925, 5.629, 24.221], [6.029, 3.883, 24.645], [0.45, 9.131, 22.833], [3.37, 4.004, 16.708], [7.175, 5.631, 24.221], [1.925, 2.13, 24.221], [3.461, 0.486, 16.599], [7.174, 2.131, 24.221], [0.78, 3.88, 24.649], [3.22, 3.882, 24.589], [6.685, 5.8, 14.625], [7.062, 9.065, 15.796], [8.422, 2.133, 22.637], [3.126, 5.935, 16.717], [1.572, 6.632, 17.817], [3.222, 7.382, 24.592], [9.837, 7.38, 23.121], [4.589, 3.883, 23.117], [4.524, 7.33, 20.872], [9.641, 7.447, 21.031], [9.444, 3.871, 20.959], [3.16, 5.565, 20.517], [0.45, 5.63, 22.834], [1.942, 7.925, 15.625], [1.557, 4.507, 19.925], [3.897, 6.235, 14.838], [0.449, 2.13, 22.836], [2.809, 2.237, 17.364], [6.384, 5.345, 20.076], [7.706, 8.173, 13.457], [0.781, 7.38, 24.646], [1.926, 9.129, 24.22], [9.838, 3.88, 23.122], [4.186, 2.21, 18.704], [8.471, 7.382, 24.596], [8.471, 0.381, 24.594], [8.943, 1.111, 16.546], [3.369, 9.01, 20.491], [4.589, 0.384, 23.118], [8.471, 9.153, 20.504], [5.7, 9.133, 22.83], [6.166, 0.507, 17.523], [8.422, 5.634, 22.636], [0.504, 7.576, 12.269], [9.891, 5.936, 19.114], [9.467, 1.972, 18.904], [8.698, 1.967, 12.091], [10.486, 3.846, 12.806], [1.512, 2.002, 18.966], [1.743, 9.526, 19.421], [1.04, 7.343, 14.151], [5.697, 3.974, 20.252], [7.305, 1.528, 15.778], [9.204, 4.831, 16.695], [0.185, 0.265, 14.991], [5.646, 7.262, 14.769], [9.694, 9.1, 18.882], [8.806, 3.069, 14.729], [1.998, 7.303, 20.621], [0.94, 1.969, 14.747], [1.447, 5.228, 15.162], [7.026, 7.677, 12.161], [4.671, 8.902, 14.824], [10.313, 4.175, 14.906], [4.755, 7.517, 16.991], [5.484, 7.685, 12.496], [9.767, 8.842, 15.13], [10.491, 9.941, 11.528], [4.391, 4.055, 21.029], [0.803, 0.184, 16.921], [0.078, 3.892, 18.765], [4.011, 5.771, 18.708]]}, "structure_after_r2SCAN": {"cell_angstrom": [10.5, 10.5, 30.0], "elements": "Si Si O O Si O Si O O O O O Si O O O Si O O O O Si O O Si O O O O O Si O O O O O O Si O O Si O O O Si O O O O O O Si O Si O O O Si O Si Si O Si Si Si Si Si O Si O Si O O O O Hf O Hf O O Hf O O Hf Hf Hf O Hf Hf O Hf O O O O O O O O Hf Hf O O O Hf Hf O Hf O O O O O Hf O O Hf Hf O O O Hf O O O O O Hf O O O Hf Hf O O O O Hf Hf Hf O O O O O O O O O O U Be U O U U O O O O O Be O U O O O O O O U O", "tags": "1110110010101001010011110011100110001110111001110010000001111010000001102221222211111211211112222121222122122211211222111121112111222122112121211111111111111111111111111111", "positions_angstrom": [[9.668, 9.703, 10.296], [9.522, 3.261, 11.582], [9.604, 8.152, 9.772], [8.092, 8.083, 7.819], [0.04, 2.088, 8.972], [8.166, 10.072, 10.899], [3.524, 4.917, 7.844], [3.116, 3.634, 6.9], [1.987, 9.207, 10.435], [4.098, 6.416, 5.352], [1.42, 3.327, 17.128], [0.769, 2.7, 5.923], [1.452, 8.878, 11.992], [2.774, 8.664, 6.322], [2.64, 6.227, 7.485], [5.182, 1.955, 9.331], [5.498, 5.743, 5.984], [0.008, 2.834, 10.393], [1.29, 6.825, 5.396], [4.812, 10.078, 5.916], [4.397, 8.394, 10.203], [4.473, 4.581, 10.652], [7.519, 6.773, 11.096], [3.776, 0.474, 10.88], [6.309, 0.128, 6.11], [5.06, 5.32, 7.491], [3.008, 8.162, 12.448], [4.04, 5.92, 11.478], [3.461, 4.542, 9.396], [6.863, 2.955, 7.554], [2.055, 2.389, 6.879], [4.29, 3.155, 11.452], [10.154, 0.468, 9.272], [10.346, 6.828, 7.738], [1.585, 2.335, 8.437], [8.13, 5.674, 8.832], [8.634, 4.029, 19.126], [8.106, 4.549, 17.652], [7.166, 3.405, 17.015], [6.619, 6.899, 5.928], [8.197, 9.033, 14.741], [7.736, 1.784, 9.698], [6.15, 1.208, 11.699], [3.594, 10.123, 8.351], [2.75, 7.057, 6.091], [8.442, 4.337, 11.113], [6.023, 4.721, 10.224], [10.04, 6.109, 14.596], [6.418, 1.572, 5.351], [9.166, 7.465, 5.496], [7.41, 5.993, 17.736], [3.431, 10.082, 6.745], [10.021, 4.987, 5.986], [7.791, 7.989, 6.211], [2.642, 0.963, 6.381], [6.151, 4.342, 5.377], [6.517, 0.387, 7.695], [4.232, 7.533, 11.573], [8.473, 0.116, 14.377], [3.439, 9.699, 9.903], [4.815, 1.714, 10.891], [9.66, 3.036, 7.906], [7.498, 5.384, 10.336], [9.029, 7.041, 8.658], [10.364, 6.546, 6.126], [6.956, 3.012, 5.92], [6.589, 1.735, 8.581], [8.534, 3.008, 5.524], [9.867, 3.431, 6.332], [1.398, 9.427, 13.7], [7.681, 1.092, 11.171], [7.341, 9.453, 5.658], [6.517, 7.297, 24.784], [8.909, 9.046, 22.777], [3.709, 0.296, 24.732], [8.711, 5.622, 20.641], [6.188, 2.047, 22.973], [10.326, 0.293, 23.262], [6.516, 0.297, 24.784], [3.659, 9.048, 22.775], [0.991, 7.455, 19.456], [6.955, 2.525, 20.401], [7.808, 0.191, 20.239], [0.849, 0.322, 19.059], [5.986, 0.902, 19.605], [7.66, 9.046, 24.362], [7.739, 7.556, 20.134], [8.899, 2.066, 20.633], [5.075, 7.297, 23.258], [5.846, 1.581, 15.121], [6.108, 6.862, 19.038], [10.258, 0.331, 21.045], [4.844, 0.121, 21.065], [6.188, 5.546, 22.972], [3.659, 2.048, 22.775], [1.267, 0.293, 24.788], [3.659, 5.55, 22.775], [5.224, 8.991, 18.997], [8.957, 3.798, 24.736], [5.257, 9.562, 16.982], [2.412, 5.544, 24.362], [6.516, 3.798, 24.786], [0.937, 9.045, 22.974], [3.904, 4.038, 16.726], [7.662, 5.546, 24.363], [2.412, 2.044, 24.362], [3.856, 0.404, 16.981], [7.661, 2.046, 24.363], [1.267, 3.795, 24.79], [3.707, 3.796, 24.73], [6.326, 5.777, 14.618], [7.077, 8.935, 15.906], [8.908, 2.048, 22.778], [3.49, 5.868, 16.978], [1.828, 6.057, 18.128], [3.708, 7.297, 24.734], [10.324, 7.294, 23.263], [5.076, 3.798, 23.258], [4.963, 7.224, 21.032], [10.151, 7.358, 21.156], [9.887, 3.843, 21.144], [3.542, 5.406, 20.694], [0.936, 5.544, 22.976], [1.625, 7.625, 16.06], [1.976, 4.268, 20.108], [3.593, 6.459, 14.937], [0.936, 2.045, 22.977], [3.475, 2.26, 17.591], [6.768, 5.233, 20.204], [7.729, 8.098, 13.556], [1.268, 7.294, 24.787], [2.413, 9.043, 24.361], [10.324, 3.794, 23.263], [4.911, 2.386, 18.854], [8.958, 7.297, 24.737], [8.958, 0.295, 24.735], [9.222, 1.384, 16.494], [3.839, 8.889, 20.633], [5.076, 0.298, 23.259], [8.925, 9.079, 20.647], [6.187, 9.047, 22.972], [6.575, 0.466, 17.633], [8.908, 5.548, 22.777], [0.779, 7.314, 12.448], [10.156, 5.892, 19.235], [10.097, 1.974, 19.017], [8.714, 1.927, 12.092], [10.45, 3.86, 12.762], [2.189, 1.745, 19.008], [2.221, 9.322, 19.486], [1.331, 7.143, 14.33], [6.095, 3.824, 20.34], [7.467, 1.659, 15.868], [9.611, 4.524, 16.94], [0.191, 0.093, 15.141], [5.506, 7.353, 14.711], [10.161, 8.994, 19.059], [8.641, 3.31, 14.665], [2.437, 7.178, 20.77], [0.805, 1.782, 14.633], [1.605, 4.836, 14.834], [7.109, 7.648, 12.203], [4.667, 9.017, 14.983], [10.384, 4.047, 14.83], [5.07, 7.346, 17.019], [5.56, 7.78, 12.466], [9.752, 8.745, 15.3], [10.53, 9.691, 11.685], [4.827, 3.957, 21.171], [0.881, 0.007, 16.992], [0.553, 4.012, 18.699], [4.412, 5.74, 18.892]]}, "run_times": ["melt and quench of 2 cells with the learned potential PET-MAD, 64 runs (172 atoms): 2,895 to 4,950 s each on 4 vCPUs (AMD EPYC, Intel Xeon).", "r²SCAN relaxation, 128 runs (172 atoms): 465 to 4,455 s each on 16 vCPUs (AMD EPYC, Intel Xeon).", "HSE06 single point, 4 runs (172 atoms): 569 to 924 s each on 16 vCPUs (AMD EPYC)."]}